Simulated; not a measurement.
{"formula": "La3Au3Bi4", "space_group": "I-43d", "property": "point defect", "of": {"defect": "Sn on Bi's site"}, "method": {"name": "HSE06 supercell at one k-point, with the atoms held where r²SCAN+rVV10 left them after a search in PBEsol, and corrected for its size", "program": "VASP 6.6.1, with our DFT code for the band gap and the permittivities, our DFT code for the step to the valence-band top, and pydefect 0.10.1 for the correction", "known_error": "Only two deep acceptors' levels were checked, which were 0.06 and 0.13 eV deeper than measured. Any check of this hybrid's levels against measurement, here or in the notes, used r²SCAN's step from the supercell's highest filled level to the valence-band top. None was repeated with the hybrid's own step, which is used here. That step is calculated in our DFT code, and is taken to be the same in VASP."}, "notes": ["Charges from +1 to −1 were calculated, in a supercell of 60 atoms whose images lie 10.3 Å apart. There, at one mean-value k-point, away from Γ, VASP relaxed nine defect structures with PBEsol, and then, with r²SCAN+rVV10, the best at each charge that the defect held. A relaxation stops, often at its first step in the second functional, once it is predicted to gain under 4 meV more in the first or 8 meV in the second, and that gain is counted. One that runs out of steps may have up to 50 meV left. The size correction (after Kumagai and Oba) uses a static permittivity of 34.", "Only the nearest neighbours are listed, so longer bonds may be left out.", "The remaining notes are on the crystal's structure and ground state.", "The ground state's band edges weren't searched for again with spin–orbit coupling, so its gap with that may be too wide. The ground state's two gaps alone don't show whether spin–orbit coupling has inverted the bands.", "Without spin–orbit coupling, the gap in r²SCAN+rVV10 of a compound of Pb, Bi or Po can be far wider than the real one, as it is in PbTe and Bi₂Te₃.", "With spin–orbit coupling a gap in r²SCAN+rVV10 is usually too narrow, unless the bands are inverted, so it needn't be nearer the real one than the gap without."], "caution": "Some of these results are doubtful; see the notes after them.", "values": {"host_band_gap_eV": 0.77, "stable_charges": [0, -1], "transition_levels": [{"charges": "0/-1", "above_valence_band_eV": null, "below_conduction_band_eV": null}]}, "structure": {"cell": {"a": 10.334}, "sites": [["La", "12a", 0.375, 0, 0.25], ["Au", "12b", 0.875, 0, 0.25], ["Bi", "16c", 0.0874, 0.0874, 0.0874]], "relaxed_in": "r²SCAN+rVV10", "starting_structure": "a calculated one from the Materials Project"}, "ground_state": {"method": "r²SCAN+rVV10", "program": "our DFT code", "energy_above_hull_meV_per_atom": 0, "magnetic_order": "none"}, "notes_on_the_results": {"notes": ["VASP then ran HSE06 on two of the defect's structures and on the perfect cell, with the atoms held. Those are the states that were stable in r²SCAN or might become so, and the hybrid hasn't tested any other charge. The valence-band top is the perfect cell's highest level, moved by HSE06's own step from its k-point to the true top, and the gap of 0.8 eV is HSE06's by our DFT code. These values leave out spin–orbit coupling, which narrows the ground state's gap by 0.20 eV. The step from the perfect cell's highest filled level to the valence-band top is 0.16 eV, by two HSE06 runs in our DFT code on r²SCAN+rVV10's structures: the perfect supercell at its one k-point, and the crystal's own cell on a k-mesh. Having only one k-point shifts that level, usually downwards through the exact exchange, and counting the step from it cancels that error.", "A carrier is widely spread in the hybrid. In so small a cell its exchange with itself and the size correction then make its level too deep, so that isn't settled. In our tests such acceptors came out 0.15 to 0.35 eV deeper than measured.", "As the Fermi level rises through the gap, the defect's charge goes from 0 to −1. (0/−1) isn't settled, and came out 0.17 eV above the valence-band top and 0.61 eV below the conduction-band bottom. No positive state was found to be stable in the gap.", "Counting from the valence-band top, the study from r²SCAN+rVV10's energies, in the same gap, has (0/−1) at 0.10 eV.", "At a charge of −1, it has 3 Au at 2.80 Å and 6 La at 3.43 to 3.62 Å, where Bi had 3 Au at 2.91 Å and 6 La at 3.53 to 3.62 Å. At a charge of 0, with one unpaired electron, it has 3 Au at 2.79 Å and 6 La at 3.55 to 3.60 Å, where Bi had 3 Au at 2.91 Å and 6 La at 3.53 to 3.62 Å.", "At a charge of 0 a carrier has a wide orbital, which in so small a cell gains up to 0.08 eV too much by exchange with itself, so it may be bound that much less.", "Much of the conduction-band bottom lies on La, whose 4f levels r²SCAN+rVV10 misplaces, so the defect's levels are less sure than usual."]}, "run_times": {"this_property": ["Our DFT code, r²SCAN single point, 2 runs (20 atoms): 20 s (3×3×3 k-mesh) and 44 s (5×5×5 k-mesh) on 4 vCPUs (AMD EPYC).", "Our DFT code, r²SCAN single point with band energies, 2 runs (20 atoms, 4×4×4 k-mesh): 18 s (bands at 20 k-points) and 32 s (bands at 28 k-points) on 16 vCPUs (AMD EPYC).", "Our DFT code, r²SCAN single point with band energies (20 atoms, 4×4×4 k-mesh, bands at 12 k-points): 56 s on 4 vCPUs (AMD EPYC).", "Our DFT code, HSE06 single point with band energies (20 atoms, 3×3×3 k-mesh, bands at 3 k-points): 4.8 min on 16 vCPUs (AMD EPYC).", "Our DFT code, r²SCAN single point with band energies (20 atoms, 32 k-points, bands at 4 k-points): 32 s on 4 vCPUs (AMD EPYC).", "Our DFT code, r²SCAN DFPT Γ-point phonons, permittivity and Born charges with their ground state (20 atoms, 5×5×5 k-mesh, further k-points of its own for the field's response): 5.3 min on 16 vCPUs (AMD EPYC).", "pydefect, finite-size charge corrections, 9 runs: 2 to 3 s each on 4 vCPUs (AMD EPYC), summing to 21 s.", "Our DFT code, HSE06 single point of the perfect supercell for the step to the valence-band top (60 atoms, 1 k-point): 55 s on 16 vCPUs (Intel Xeon).", "Our DFT code, HSE06 single point with band edges for the step to the valence-band top (20 atoms, 64 k-points): 4.0 min on 16 vCPUs (Intel Xeon).", "Its runs, timed or not, include those on the perfect crystal, and the semilocal search for the defect's structures."]}}